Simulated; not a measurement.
{"formula": "Ba3PtAu2", "space_group": "Cmmm", "property": "optical response and colour of a metal", "method": {"name": "r²SCAN", "program": "dft", "known_error": "In our tests on 21 metals, its reflectance near 633 nm missed the measured one by 4 percentage points in the median, but by 19 to 28 in copper, TiN and AuAl₂, and in an earlier test by 38 in VN."}, "notes": ["The spectrum is that of independent particles, without local fields or spin–orbit coupling. The free electrons' damping isn't calculated, but taken as 0.1 eV. The transitions between bands are smeared by 0.1 eV, and their lifetimes, which would smooth peaks and dips, are left out.", "A reflectance is a flat surface's at normal incidence, and the colour is that of its mirror reflection in daylight. They and ε are means over polarisations. The film is free-standing and has that mean ε, and the sunlight is AM1.5G. The sphere is far smaller than the wavelength, and a value for a range is a mean over photon energy. The dip is the lowest clear local minimum from 390 to 750 nm, and its place is only rough.", "r²SCAN puts the filled d bands of Au too high, so any transitions from them begin too low, in a true metal by some tenths of an eV.", "The lowest plasmon is taken as the first energy at which ε₁ rises through zero with an ε₂ under 2, or under 5 if that zero is sharp. The strongest peak of energy loss can lie far higher. Over 8 eV ε₁ often grazes zero, so the plasmon can be many eV wide, and another zero could have counted. Its energy hasn't been tested against measurement."], "structure": {"cell": {"a": 5.558, "b": 16.636, "c": 7.862}, "sites": [["Ba", "4k", 0, 0, 0.2442], ["Ba", "8n", 0, 0.3294, 0.2381], ["Pt", "4i", 0, 0.1621, 0], ["Au", "2b", 0.5, 0, 0], ["Au", "2c", 0.5, 0, 0.5], ["Au", "4j", 0, 0.1662, 0.5]], "relaxed_in": "r²SCAN", "starting_structure": "a calculated one from the Alexandria database"}, "values": {"unscreened_plasma_energy_of_free_electrons_eV": 4.25, "least_unscreened_plasma_energy_over_polarisations_eV": 4.05, "polarisation_of_plasmon_and_onset": "none, as they are those of the mean ε", "lowest_plasmon_eV": 8.97, "interband_onset_eV": null, "reflectance_percent": {"450 nm": 39, "550 nm": 37, "633 nm": 27, "650 nm": 26}, "permittivity_at_633_nm": {"ε1": 5.4, "ε2": 6.0}, "dip_in_reflectance": {"wavelength_nm": 700, "reflectance_percent": 26}, "interband_ε2": {"0.5 eV": 11, "0.75 eV": 2.9, "1 eV": 4.0, "1.25 eV": 4.3, "1.5 eV": 4.5, "2 eV": 6.3, "3 eV": 9.2, "5 eV": 6.8}, "colour_CIELAB": {"L*": 66, "a*": -7, "b*": -4, "C*": 8}, "sunlight_absorbed_by_an_opaque_piece_percent": 53, "daylight_through_a_10_nm_film_percent": 42, "width_of_hyperbolic_range_eV": 0.0, "absorption_of_a_small_sphere_in_water_um2_per_um3": {"400 to 700 nm": 18, "700 to 1350 nm": 17}, "mean_interband_ε2_from_800_to_2500_nm": 4.4}, "ground_state": {"method": "r²SCAN", "program": "dft", "energy_above_hull_meV_per_atom": 33, "magnetic_order": "none"}, "notes_on_the_results": {"notes": ["The free electrons' plasma energy is 4.25 eV (4.3 along a, 4.0 along b and 4.4 along c). The mean ε₁ first rises through zero at 1.52 eV, but with an ε₂ of 5.1 that is too damped to count as a plasmon. The lowest zero that is sharp, or has little loss, is the plasmon at 8.97 eV.", "Up to 8 eV, the mean ε₂ of the transitions between bands has a local peak of 11 at 2.4 eV. It is already over 1 at 0.3 eV, the lowest energy that is looked at, so no onset is given. A clear window, in which it stays under 1 just above the plasmon, is looked for only where the plasmon lies under 5 eV.", "At 633 nm, depending on the polarisation, it reflects 27% along a, 28% along b and 26% along c, a contrast of 2 points.", "Between 0.5 and 5 eV, a small sphere of it in water absorbs with its most prominent peak at 1.35 eV, where its cross-section for each volume is 28 μm² per μm³ and ε is −3.2 + 5.1i for the polarisation that absorbs most. By 5 eV that cross-section has risen further, to 59. The sphere's plasmon needs ε₁ near −3.5 and a small ε₂.", "From 3.24 eV to 3.40 eV, ε₁ is negative for one polarisation and positive for another. But to count as hyperbolic it has to be larger in size than ε₂ in both, and no such range is 0.05 eV wide. Within that stretch it comes nearest at 3.32 eV, where ε is 1.3 + 7.8i along a, 0.96 + 7.8i along b and −0.27 + 8.6i along c."]}, "run_times": {"this_property": ["r²SCAN single point with independent-particle optics (12 atoms, 162 k-points, 227 bands, k·p interpolation between the k-points): 5.6 min on 4 vCPUs (Intel Xeon)."]}}